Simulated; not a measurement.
{"formula": "Tb3SbO7", "space_group": "Cmcm", "property": "Mössbauer parameters", "of": {"nucleus": "121Sb"}, "method": {"name": "r²SCAN", "program": "our DFT code", "known_error": "In our tests its isomer shifts missed 16 measured ones by 0.5 mm/s on average, and its quadrupole couplings missed 83 measured ones of various elements, three of them Sb's, by 10% in the median."}, "notes": ["The parameters are for atoms at rest. Velocities are for the γ ray of 37.13 keV. The coupling is eQVzz, for the ground level's tabulated quadrupole moment Q of −543 mb (Stone, IAEA, INDC(NDS)-0833, 2021).", "The isomer shift is against InSb, from the density at the nucleus by a straight line that is fitted to the measured shifts of 16 sites. In our tests that line put InSb itself at +0.47 mm/s, and not at zero. How well it ranks similar crystals hasn't been tested. Any hyperfine field from the 4f moments of Tb is left out.", "Spin–orbit coupling is left out, which can move the gradients at and beside Sb. In our tests it moved some heavy elements' by next to nothing, and Bi's in Bi₂Se₃ by over half.", "The remaining notes are on the crystal's structure and ground state.", "Tb is calculated as trivalent, with its 4f electrons held in the core, so their moment and levels are left out. Its PAW file is pslibrary's, regenerated with an added f projector that was set by agreement with VASP.", "Tb's filled 4f level can really lie above the anions' bands, and narrow the gap greatly.", "The gap in r²SCAN is usually too narrow, unless a real 4f level lies inside it.", "The ground state's values with spin–orbit coupling are our DFT code's without it, plus the changes that VASP finds in r²SCAN, since our DFT code can't add it with our PAW files that hold 4f electrons in the core."], "caution": "The crystal's structure or ground state is in some doubt; see the notes after the results.", "values": {"sites": {"Sb": {"isomer_shift_mm_per_s": 8.13, "quadrupole_coupling_mm_per_s": -6.05, "Vzz_1e21_V_per_m2": 13.8, "asymmetry": 0.32, "Vzz_axis": "along c"}}}, "structure": {"cell": {"a": 7.447, "b": 10.536, "c": 7.49}, "sites": [["Tb", "4a", 0, 0, 0], ["Tb", "8g", 0.2338, 0.2663, 0.25], ["Sb", "4b", 0, 0.5, 0], ["O", "4c", 0, 0.1365, 0.25], ["O", "4c", 0, 0.4324, 0.25], ["O", "4c", 0, 0.8701, 0.25], ["O", "16h", 0.1955, 0.3759, 0.5299]], "relaxed_in": "r²SCAN", "starting_structure": "a calculated one from the Materials Project"}, "ground_state": {"method": "r²SCAN", "program": "our DFT code", "energy_above_hull_meV_per_atom": 0, "magnetic_order_without_4f_moments": "none"}, "notes_on_the_results": {"notes": ["By Löwdin's projections, Sb's valence shell holds 0.98 s and 1.77 p electrons, of which the p orbital along the axis of Vzz holds 0.58 electrons, and the two across it 0.60 each on average. These counts move charge from anions to cations, so they compare only between sites with like neighbours, and to about 0.03 electron. In our tests an imbalance of under 0.2 electron followed the gradient poorly. In a few test crystals an s electron was worth about −19 mm/s of shift, and a p electron +1.", "The remaining notes are on the crystal's structure and ground state.", "Learned potentials relaxed some other structures of this formula and put them higher, and DFT didn't calculate them, so one may still be lower."]}, "run_times": {"this_property": ["Our DFT code, r²SCAN single point with electric field gradients (22 atoms, 128 k-points): 21 s on 4 vCPUs (AMD EPYC).", "Our DFT code, r²SCAN single point (22 atoms, 128 k-points): 40 s on 4 vCPUs (AMD EPYC).", "Together these used 4.1 vCPU-minutes."]}}